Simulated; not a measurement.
{"material": "MoSe₂ on PbFI", "family": "stacked monolayers of unlike semiconductors", "design": {"first": "PbFI", "second": "MoSe2"}, "what": "The band offsets of one monolayer on another. The barrier for an electron is the second sheet's conduction edge less the first's, and for a hole the first's valence edge less the second's. Where a sheet's two faces are of different elements, the one named last faces the other sheet. A polar sheet's free structure may be given either way up. No sheet's stability was tested. Structures are Cartesian, in Å.", "method": "Each free sheet is relaxed in r²SCAN+rVV10 within its structure type, after a rough relaxation in PBEsol. Its band edges against the vacuum are HSE06's, with r²SCAN's shift by spin–orbit coupling. A slightly strained common cell, relaxed in r²SCAN+rVV10, adds the dipole that joining makes. It stands for a twisted or incommensurate stack, on which the spacing and binding depend. The sheets' mixing of states and screening of each other are left out, as are excitons, and an alloy is one ordered cell. All is in VASP, without spin polarisation.", "check_against_measurements": {"summary": "No barrier for electrons was scored against a measurement in this family. Five between dichalcogenides of Mo, W or Pt were missed by 0.07 eV on average (Baranowski 2017, Li 2021, Catanzaro 2023, Zhao 2024, Zhang 2025). The one that was found for another sheet, from MoS₂ into BN, is converted from two measurements for holes that disagree (Xing 2020, Huberich 2026), and the calculation is 1.3 eV under their mean. The barrier for holes failed its check, mostly through doubtful measurements that it missed by up to 2.8 eV, as from WSe₂ into SnS₂ (Zribi 2019). It was 0.4 to 0.5 eV too small into BN from three dichalcogenides (Ulstrup 2019, Sushko 2020, Magorrian 2022), and 0.4 too large from MoSe₂ into PbI₂ (Xiao 2020). From WS₂ into GaS it is 0.97 eV, against 0.58 for stoichiometric GaS and 0.92 for a sulphur-poor film (Lu 2021). The least change below is a guess from those misses. No binding energy was checked.", "properties": {"barrier for electrons": {"bar": "unchecked", "least_change_taken_as_resolved": "0.6 eV"}}, "failed": {"barrier for holes": "an error in a change of 1.12 eV, against a bar of 0.35 and 1.07 for predicting no change, mostly through three doubtful measurements among nine"}}, "caution": "Some of these results are doubtful; see the notes after them.", "first": {"name": "PbFI", "formula": "PbIF", "structure_type": "square, like PbFCl", "edges_against_the_facing_vacuum_eV": {"r2SCAN": {"valence": -6.856, "conduction": -4.096}, "HSE06": {"valence": -7.173, "conduction": -3.957}, "HSE06_with_spin_orbit_shift": {"valence": -6.892, "conduction": -4.119}}, "edges_in_this_cell's_zone": ["0.31 Å⁻¹ from Γ", "Γ"], "gap_eV": 2.774, "least_direct_gap_eV": 3.157, "vacuum_rise_from_far_to_facing_side_eV": 0.0, "before_relaxing": {"symbols": ["I", "Pb", "F", "F", "Pb", "I"], "cell": [[3.944, 0.0, 0.0], [0.0, 3.944, 0.0], [0.0, 0.0, 20.2392]], "positions": [[0.0, 1.972, 7.0], [1.972, 0.0, 8.89], [0.0, 0.0, 10.1196], [1.972, 1.972, 10.1196], [0.0, 1.972, 11.3492], [1.972, 0.0, 13.2392]]}, "relaxed": {"symbols": ["I", "Pb", "F", "F", "Pb", "I"], "cell": [[4.173174, 0.0, 0.0], [0.0, 4.173174, 0.0], [0.0, 0.0, 20.123695]], "positions": [[0.0, 2.086587, 7.0], [2.086587, 0.0, 8.608933], [0.0, 0.0, 10.061847], [2.086587, 2.086587, 10.061847], [0.0, 2.086587, 11.514761], [2.086587, 0.0, 13.123695]]}}, "second": {"name": "MoSe2", "formula": "MoSe2", "structure_type": "trigonal prisms, like MoS₂", "edges_against_the_facing_vacuum_eV": {"r2SCAN": {"valence": -5.551, "conduction": -3.987}, "HSE06": {"valence": -5.744, "conduction": -3.84}, "HSE06_with_spin_orbit_shift": {"valence": -5.643, "conduction": -3.849}}, "edges_in_this_cell's_zone": ["K", "K"], "gap_eV": 1.795, "least_direct_gap_eV": 1.795, "vacuum_rise_from_far_to_facing_side_eV": 0.0, "before_relaxing": {"symbols": ["Se", "Mo", "Se"], "cell": [[3.3536, 0.0, 0.0], [-1.6768, 2.904303, 0.0], [0.0, 0.0, 17.349461]], "positions": [[-0.0, 1.936202, 7.0], [0.0, 0.0, 8.674731], [-0.0, 1.936202, 10.349461]]}, "relaxed": {"symbols": ["Se", "Mo", "Se"], "cell": [[3.307754, 0.0, 0.0], [-1.653877, 2.864599, 0.0], [0.0, 0.0, 17.318361]], "positions": [[-0.0, 1.909733, 7.0], [-0.0, 0.0, 8.65918], [-0.0, 1.909733, 10.318361]]}}, "alignment": "type II, with electrons in PbFI and holes in MoSe₂, 1.39 eV apart", "barriers_from_first_into_second_eV": {"electron": 0.407, "hole": -1.386}, "stack": {"principal_strains": [[0.0149, -0.0046], [0.0047, -0.0143]], "spacing_A": 3.683, "rigid_binding_meV_per_A2": 12.73, "rise_of_second_sheet_by_the_dipole_eV": 0.137, "before_relaxing": {"symbols": ["I", "Pb", "F", "F", "Pb", "I", "I", "Pb", "F", "F", "Pb", "I", "I", "Pb", "F", "F", "Pb", "I", "I", "Pb", "F", "F", "Pb", "I", "I", "Pb", "F", "F", "Pb", "I", "I", "Pb", "F", "F", "Pb", "I", "I", "Pb", "F", "F", "Pb", "I", "I", "Pb", "F", "F", "Pb", "I", "Se", "Mo", "Se", "Se", "Mo", "Se", "Se", "Mo", "Se", "Se", "Mo", "Se", "Se", "Mo", "Se", "Se", "Mo", "Se", "Se", "Mo", "Se", "Se", "Mo", "Se", "Se", "Mo", "Se", "Se", "Mo", "Se", "Se", "Mo", "Se", "Se", "Mo", "Se", "Se", "Mo", "Se", "Se", "Mo", "Se", "Se", "Mo", "Se"], "cell": [[11.865056, 0.0, 0.0], [0.230535, 11.862817, 0.0], [0.0, 0.0, 26.916056]], "positions": [[1.627216, 7.41426, 7.0], [1.569583, 4.448556, 8.608933], [0.115267, 5.931408, 10.061847], [3.081532, 5.931408, 10.061847], [1.627216, 7.41426, 11.514761], [1.569583, 4.448556, 13.123695], [4.651114, 10.379964, 7.0], [4.59348, 7.41426, 8.608933], [3.139165, 8.897112, 10.061847], [6.105429, 8.897112, 10.061847], [4.651114, 10.379964, 11.514761], [4.59348, 7.41426, 13.123695], [1.511949, 1.482852, 7.0], [1.68485, 10.379964, 8.608933], [0.0, 0.0, 10.061847], [2.966264, -0.0, 10.061847], [1.511949, 1.482852, 11.514761], [1.68485, 10.379964, 13.123695], [4.535847, 4.448556, 7.0], [4.478213, 1.482852, 8.608933], [3.023898, 2.965704, 10.061847], [5.990162, 2.965704, 10.061847], [4.535847, 4.448556, 11.514761], [4.478213, 1.482852, 13.123695], [7.559745, 7.41426, 7.0], [7.502111, 4.448556, 8.608933], [6.047796, 5.931408, 10.061847], [9.01406, 5.931408, 10.061847], [7.559745, 7.41426, 11.514761], [7.502111, 4.448556, 13.123695], [10.583642, 10.379964, 7.0], [10.526009, 7.41426, 8.608933], [9.071693, 8.897112, 10.061847], [0.172901, 8.897112, 10.061847], [10.583642, 10.379964, 11.514761], [10.526009, 7.41426, 13.123695], [7.444477, 1.482852, 7.0], [7.617378, 10.379964, 8.608933], [5.932528, 0.0, 10.061847], [8.898792, 0.0, 10.061847], [7.444477, 1.482852, 11.514761], [7.617378, 10.379964, 13.123695], [10.468375, 4.448556, 7.0], [10.410741, 1.482852, 8.608933], [8.956426, 2.965704, 10.061847], [0.057634, 2.965704, 10.061847], [10.468375, 4.448556, 11.514761], [10.410741, 1.482852, 13.123695], [10.209157, 7.551308, 19.916056], [11.553112, 8.869399, 18.256876], [10.209157, 7.551308, 16.597695], [9.356677, 4.38789, 19.916056], [10.700632, 5.705981, 18.256876], [9.356677, 4.38789, 16.597695], [8.504197, 1.224472, 19.916056], [9.848152, 2.542563, 18.256876], [8.504197, 1.224472, 16.597695], [7.882252, 9.923871, 19.916056], [9.226207, 11.241962, 18.256876], [7.882252, 9.923871, 16.597695], [7.029773, 6.760453, 19.916056], [8.373727, 8.078544, 18.256876], [7.029773, 6.760453, 16.597695], [6.177293, 3.597036, 19.916056], [7.521248, 4.915127, 18.256876], [6.177293, 3.597036, 16.597695], [5.324813, 0.433618, 19.916056], [6.668768, 1.751709, 18.256876], [5.324813, 0.433618, 16.597695], [4.702868, 9.133017, 19.916056], [6.046823, 10.451108, 18.256876], [4.702868, 9.133017, 16.597695], [3.850389, 5.969599, 19.916056], [5.194343, 7.28769, 18.256876], [3.850389, 5.969599, 16.597695], [2.997909, 2.806181, 19.916056], [4.341864, 4.124272, 18.256876], [2.997909, 2.806181, 16.597695], [2.375964, 11.50558, 19.916056], [3.489384, 0.960854, 18.256876], [2.375964, 11.50558, 16.597695], [1.523484, 8.342162, 19.916056], [2.867439, 9.660253, 18.256876], [1.523484, 8.342162, 16.597695], [0.671005, 5.178745, 19.916056], [2.014959, 6.496835, 18.256876], [0.671005, 5.178745, 16.597695], [11.683581, 2.015327, 19.916056], [1.16248, 3.333418, 18.256876], [11.683581, 2.015327, 16.597695], [11.061636, 10.714726, 19.916056], [0.31, 0.17, 18.256876], [11.061636, 10.714726, 16.597695]]}, "relaxed": {"symbols": ["I", "Pb", "F", "F", "Pb", "I", "I", "Pb", "F", "F", "Pb", "I", "I", "Pb", "F", "F", "Pb", "I", "I", "Pb", "F", "F", "Pb", "I", "I", "Pb", "F", "F", "Pb", "I", "I", "Pb", "F", "F", "Pb", "I", "I", "Pb", "F", "F", "Pb", "I", "I", "Pb", "F", "F", "Pb", "I", "Se", "Mo", "Se", "Se", "Mo", "Se", "Se", "Mo", "Se", "Se", "Mo", "Se", "Se", "Mo", "Se", "Se", "Mo", "Se", "Se", "Mo", "Se", "Se", "Mo", "Se", "Se", "Mo", "Se", "Se", "Mo", "Se", "Se", "Mo", "Se", "Se", "Mo", "Se", "Se", "Mo", "Se", "Se", "Mo", "Se", "Se", "Mo", "Se"], "cell": [[11.865056, 0.0, 0.0], [0.230535, 11.862817, 0.0], [0.0, 0.0, 27.111342]], "positions": [[1.627198, 7.414421, 7.000076], [1.569787, 4.448709, 8.602798], [11.981078, 5.930147, 10.054076], [3.082009, 5.931268, 10.04274], [1.627615, 7.41596, 11.493002], [1.578301, 4.440652, 13.093273], [4.651025, 10.379795, 7.000087], [4.593174, 7.413857, 8.601875], [3.139438, 8.897017, 10.054852], [6.10446, 8.896574, 10.043054], [4.651104, 10.379121, 11.493301], [4.597461, 7.414403, 13.098713], [1.511719, 1.482667, 7.000055], [1.685146, 10.380176, 8.601931], [-0.001189, -0.001075, 10.055366], [2.966001, 0.000103, 10.043586], [1.513438, 1.484462, 11.494331], [1.680254, 10.372746, 13.094742], [4.535953, 4.448707, 7.0], [4.478397, 1.483108, 8.602789], [3.023258, 2.964784, 10.053733], [5.990006, 2.966016, 10.042639], [4.535295, 4.448198, 11.495607], [4.472779, 1.488668, 13.097813], [7.559785, 7.41429, 7.000159], [7.501579, 4.448117, 8.601964], [6.049753, 5.933289, 10.054866], [9.013279, 5.93041, 10.042778], [7.556594, 7.411037, 11.49182], [7.504368, 4.45336, 13.099448], [10.583671, 10.379982, 7.000102], [10.52608, 7.41428, 8.603166], [9.071632, 8.897483, 10.05373], [12.038776, 8.897575, 10.042028], [10.585801, 10.381881, 11.491125], [10.533972, 7.410373, 13.068372], [7.444653, 1.482867, 7.000036], [7.61741, 10.380096, 8.602963], [5.931165, 0.000681, 10.053972], [8.899093, 0.000824, 10.042293], [7.445704, 1.482787, 11.493854], [7.610787, 10.390363, 13.073023], [10.468232, 4.44853, 7.000097], [10.410799, 1.483071, 8.601914], [8.956929, 2.966641, 10.054716], [0.057645, 2.965286, 10.043616], [10.466636, 4.447712, 11.492857], [10.404276, 1.480451, 13.095477], [10.209734, 7.551736, 20.111342], [11.557445, 8.875156, 18.439102], [10.201581, 7.550003, 16.794245], [9.35116, 4.382697, 20.100135], [10.702307, 5.708223, 18.447284], [9.360899, 4.388484, 16.766322], [8.504449, 1.225094, 20.100651], [9.851135, 2.545289, 18.431565], [8.497975, 1.221715, 16.765684], [7.882349, 9.924738, 20.110037], [9.231872, 11.246842, 18.439097], [7.882977, 9.914812, 16.79315], [7.021786, 6.753044, 20.101199], [8.373573, 8.077895, 18.45143], [7.030783, 6.762875, 16.763547], [6.178063, 3.59652, 20.099122], [7.524366, 4.917926, 18.429368], [6.170485, 3.591033, 16.771428], [5.324124, 0.432992, 20.106683], [6.672368, 1.752865, 18.438501], [5.328763, 0.424586, 16.776919], [4.697495, 9.12791, 20.100202], [6.049525, 10.452665, 18.445879], [4.703071, 9.138704, 16.766904], [3.850596, 5.969562, 20.099948], [5.196505, 7.290725, 18.429592], [3.844827, 5.96252, 16.770369], [2.99731, 2.804357, 20.105778], [4.343161, 4.125457, 18.438741], [2.99602, 2.804725, 16.769773], [2.374468, 11.503182, 20.098983], [3.496027, 0.966116, 18.439454], [2.380037, 11.511303, 16.773604], [1.52347, 8.342338, 20.100473], [2.870172, 9.663507, 18.432182], [1.520163, 8.337375, 16.766099], [0.670553, 5.178303, 20.108842], [2.016896, 6.50043, 18.438864], [0.66194, 5.182469, 16.779602], [11.681073, 2.013093, 20.099703], [1.167678, 3.33933, 18.44087], [11.689881, 2.018686, 16.772675], [11.061953, 10.715318, 20.101567], [0.313296, 0.173088, 18.433653], [11.057619, 10.712077, 16.763632]]}}, "notes_on_the_results": {"warnings": ["One barrier is too near zero for this method to settle the type of alignment."]}, "run_times": ["r²SCAN+rVV10 relaxation of a free sheet in VASP, on 8×8 k-points (6 atoms): 1,431 s on 16 vCPUs (AMD EPYC).", "r²SCAN and HSE06 bands of a free sheet in VASP, on 12×12 k-points (6 atoms): 859 s on 16 vCPUs (AMD EPYC).", "r²SCAN bands of a free sheet with spin–orbit coupling in VASP, on 24×24 k-points (6 atoms): 965 s on 16 vCPUs (AMD EPYC).", "r²SCAN+rVV10 relaxation of a free sheet in VASP, on 10×10 k-points (3 atoms): 293 s on 16 vCPUs (Intel Xeon).", "r²SCAN and HSE06 bands of a free sheet in VASP, on 18×18 k-points (3 atoms): 258 s on 16 vCPUs (Intel Xeon).", "r²SCAN bands of a free sheet with spin–orbit coupling in VASP, on 36×36 k-points (3 atoms): 449 s on 16 vCPUs (Intel Xeon).", "r²SCAN+rVV10 search for the stack's spacing in VASP, on 2×2 k-points (93 atoms): 3,869 s on 60 vCPUs (AMD EPYC).", "r²SCAN+rVV10 relaxation of the stack in VASP, on 2×2 k-points (93 atoms): 2,403 s on 60 vCPUs (AMD EPYC).", "r²SCAN+rVV10 energy and dipole of the stack in VASP, on 2×2 k-points (93 atoms): 840 s on 60 vCPUs (Intel Xeon).", "r²SCAN+rVV10 energy and dipole of the stack's lower sheet in VASP, on 2×2 k-points (48 atoms): 444 s on 60 vCPUs (AMD EPYC).", "r²SCAN+rVV10 energy and dipole of the stack's upper sheet in VASP, on 2×2 k-points (45 atoms): 540 s on 60 vCPUs (Intel Xeon)."]}